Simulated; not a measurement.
{"material": "amorphous ZnSnO₃", "defect": "Mg in place of Zn", "method": "These results are calculated by density functional theory, in the hybrid HSE06 unless a key names another functional. The film is modelled by 6 periodic cells, with no surface, which were chosen from 8 for a low energy and a wide gap. First the learned potential PET-MAD-S 1.6 quenched them from the melt at about 60 K/ps, with springs to keep hot anions from pairing. r²SCAN then aged each by keeping whichever of over 100 local disturbances lowered it, and r²SCAN+rVV10 relaxed it to zero stress. Plain r²SCAN then relaxed its atoms once more. Each site is a random Zn atom of a cell. The film only relaxes about the defect, and isn't melted or annealed with it, so an impurity that was there during growth may be bonded otherwise. Our plane-wave PAW DFT code relaxed each charge at fixed volume and spin, first in r²SCAN (500 eV) from distorted starts and from the neighbouring charges' structures, and then in HSE06 (450 eV) from the best of those, at the k-point (¼, ¼, ¼), with Γ too for the band edges. Spin–orbit coupling and zero-point motion are left out. Charged cells have Kumagai and Oba's correction, and vertical levels that of Gake et al., both in our own code, with the film's dielectric constants from perturbation theory in r²SCAN, at Γ in one to three of its cells.", "known_error": "In our tests, mostly on vacancies, H and main-group guests in oxides and nitrides, a site's thermodynamic level in HSE06 moved by 0.05 eV in VASP at the same structures (root mean square), by 0.2 in a cell four times as large, and by 0.2 with 60% more starts, which moved a mean of six sites by 0.1. Most hardly moved, and a few by 1 eV or more. Those starts moved HSE06's vertical levels by 0.4 eV, and formation energies in both HSE06 and r²SCAN by 0.2, apart from two sites in Si₃N₄. Where we compared them, HSE06's gaps of such cells lay from about 1.5 eV under measured ones (SiO₂ and AlN) to about 1 over (Nb₂O₅), so whether a level near an edge is in a real film's gap isn't settled.", "check_against_measurements": "In HSE06, eleven vertical levels in amorphous oxides were 0.9 eV from measured absorption, photoemission and detrapping energies (root mean square), which misses our bar of 0.6, though an absorption also has the attraction that these leave out. The error in a change was 1.2 eV, against 2.1 for predicting none. HSE06's thermodynamic levels in two silicate glasses failed against redox potentials in melts: under 80% of pairs were in order, and changes were worse than predicting none. A melt compensates each charge and these cells don't, and the errors follow the defect's charge, by about 1 eV for each unit.", "definitions": "A level is the Fermi level at which two relaxed charges are equal in energy, whatever barrier lies between them. A vertical level keeps the atoms of its first charge, and has no attraction between electron and hole. Each method's edges are its own highest filled and lowest empty levels of the same cell with nothing added. They can be tail states, and they and the film's own traps can lie on the miscoordinated atoms that a fast quench leaves. U is the level at which a charge gains an electron less that at which it loses one. It is given only at sites where every carrier is on or beside the defect, and the spin on the Mg changes in both steps with no bond between anions made or broken, so its mean needn't be the difference of the mean levels. A carrier counts as spread if under about half of it lies in a sphere of 15 atoms' volume. So small a cell can't hold a shallow, hydrogen-like state. A state with no unpaired electron is spin-restricted. Each method has its own state of each charge, which is the lowest that it found, except that one with a spread carrier has to be 0.7 eV lower to count, and one with a carrier trapped elsewhere 0.5 eV. Charges that weren't tried can be lower, as the film itself can trap further carriers. A bond is any contact within 0.45 Å of the covalent radii's sum that no third atom bridges at over 80°. Formation energies have the Fermi level at the method's own valence edge, and exchange atoms with hcp Mg and hcp Zn. They leave out what the glass itself gained, where undoing the defect shows a gain. If the Mg held all the change, its formal valence would be the charge plus 2.", "charges_tried": ["+1", "0", "−1"], "sites": 6, "levels": [{"charges": "+1/0", "above_valence_edge_in_hse06_ev": {"mean": 0.51, "standard_deviation": 0.19, "sites": 6}, "below_conduction_edge_in_hse06_ev": {"mean": 1.99, "standard_deviation": 0.25, "sites": 6}, "above_valence_edge_by_site_in_hse06_ev": [0.76, 0.47, 0.3, 0.33, 0.72, 0.5], "above_valence_edge_where_all_carriers_are_on_or_beside_the_defect_in_hse06_ev": {"mean": 0.44, "standard_deviation": 0.09, "sites": 3}, "above_valence_edge_in_r2scan_ev": {"mean": -0.05, "standard_deviation": 0.07, "sites": 6}, "notes_on_hse06": ["At 3 of the 6 sites a carrier lies mainly on the film's atoms beyond the defect's first neighbours at charge +1, in a trap that the film has anyway or that the defect made.", "At 3 of the 6 sites the spin changes on the atoms beside the Mg, and hardly on the Mg itself."]}, {"charges": "0/−1", "above_valence_edge_in_hse06_ev": null, "below_conduction_edge_in_hse06_ev": null, "above_valence_edge_by_site_in_hse06_ev": [null, null, null, null, null, null], "notes_on_hse06": ["At all 6 sites there is no value, as a carrier is spread over the cell at charge −1."]}], "vertical_levels": [{"from_charge": "+1", "to_charge": "0", "above_valence_edge_in_hse06_ev": {"mean": 2.05, "standard_deviation": 0.11, "sites": 3}, "below_conduction_edge_in_hse06_ev": {"mean": 0.5, "standard_deviation": 0.08, "sites": 3}, "above_valence_edge_by_site_in_hse06_ev": [null, 2.09, null, 1.92, null, 2.14], "notes_on_hse06": ["At 3 of the 6 sites there is no value, as a carrier lay away from the defect, the orbital nearest the gap wasn't the defect's, the changed state wasn't found on it, or a calculation failed. The mean leaves such sites out."]}], "states_in_hse06": [{"charge": "+1", "sites_by_where_its_carriers_lie": {"some trapped elsewhere in the film": 3, "on or beside the defect": 3}, "sites_where_it_is_the_lowest_of_the_charges_tried_somewhere_in_the_gap": 6, "sites_by_unpaired_electrons": {"1": 6}, "sites_by_element_with_most_spin": {"O": 6}, "the_guests_spin_and_bonds_are_of": "the 3 of these sites with no carrier elsewhere", "spin_on_the_added_Mg_where_the_state_has_unpaired_electrons": {"mean": 0.0, "standard_deviation": 0.0, "sites": 3}, "bonds_of_the_added_Mg": {"O": {"mean_number": 5.0, "mean_length_angstrom": 2.07}}, "formation_energy_in_r2scan_ev": {"mean": -2.56, "standard_deviation": 0.12, "sites": 6}}, {"charge": "0", "sites_where_it_is_the_lowest_of_the_charges_tried_somewhere_in_the_gap": 6, "sites_by_unpaired_electrons": {"0": 6}, "bonds_of_the_added_Mg": {"O": {"mean_number": 4.7, "mean_length_angstrom": 2.06}}, "formation_energy_in_r2scan_ev": {"mean": -2.61, "standard_deviation": 0.13, "sites": 6}}, {"charge": "−1", "sites_by_where_its_carriers_lie": {"some spread over the cell": 6}, "sites_where_it_is_the_lowest_of_the_charges_tried_somewhere_in_the_gap": 0}], "film": {"cells": 6, "atoms_in_a_cell": {"O": 63, "Sn": 21, "Zn": 21}, "atoms_of_all_its_cells_by_number_of_bonds_in_r2scan": {"O": {"2": 3, "3": 251, "4": 124}, "Sn": {"4": 1, "5": 35, "6": 90}, "Zn": {"3": 5, "4": 87, "5": 31, "6": 3}}, "density_in_r2scan_rvv10_g_per_cm3": 6.31, "static_dielectric_constant_in_r2scan": 15.21, "electronic_dielectric_constant_in_r2scan": 4.31, "gap_in_hse06_ev": 2.5, "gap_in_r2scan_ev": 1.29, "cells_found_to_trap_one_hole_stably_with_nothing_added_in_hse06": "6 of 6", "level_of_that_hole_above_valence_edge_in_hse06_ev": {"mean": 0.72, "standard_deviation": 0.16, "sites": 6}, "cells_found_to_trap_one_electron_stably_with_nothing_added_in_hse06": "0 of 6"}, "run_times": ["a batch of r²SCAN relaxations in our DFT code, 73 runs (105 atoms): 14 to 735 s each on 16 vCPUs (AMD EPYC, Intel Xeon).", "a batch of r²SCAN single points in our DFT code, 6 runs (105 atoms): 11 to 14 s each on 16 vCPUs (AMD EPYC).", "a batch of HSE06 relaxations in our DFT code, 35 runs (105 atoms): 68 to 3,560 s each on 16 vCPUs (AMD EPYC).", "a batch of HSE06 single points in our DFT code, 9 runs (105 atoms): 33 to 104 s each on 16 vCPUs (AMD EPYC)."]}